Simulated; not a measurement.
{"formula": "Zn3Cr4PaO12", "space_group": "Im-3", "property": "orbital make-up of the electronic states", "method": {"name": "r²SCAN+U (U = 1 eV on Cr), with Löwdin's projections of the states", "program": "our DFT code", "known_error": "In our tests on eleven compounds of Cr to Ni, VASP's U, which acts on other orbitals than our DFT code's, gave the d states 1 to 9 points more of the valence edge, in one made the lowest empty state another band's, and moved the d states' centre up by up to 0.4 eV and the anion's p down by up to 0.6 in the five where those were compared, while another choice of orbitals often changes a share by 10 to 60% of itself."}, "notes": ["Our DFT code projects the states on free atoms' orbitals, made orthogonal by Löwdin's method, and our own script averages over energy, so counts and shares are approximate.", "A shell's centre is the mean energy of the middle 80% of its filled states, over all its element's atoms, and its marks are the means around their 10% and 90% points. Its count includes its share of the bonds, so a formally empty shell has one too.", "What a shell has below the lowest energy that is counted, as in the 2s bands of N, O and F, is left out, so its count can be short.", "In our tests against measurement (in arXiv:1505.05245 and arXiv:2007.11150), r²SCAN put the d states of Zn and Cd 1.6 to 3.2 eV too high.", "Energies are from the Fermi level, and states are counted down to −12 eV, or −17 for Zn 3d. A shell may have gaps between its marks, so its centre is a mean and needn't be a level. Weight in a distant band can pull a mark far out, and the centre too.", "The U lowers the filled states of the shell that it acts on and raises the empty ones, so these figures depend on its size.", "In reality the 5f states of Pa are much changed by spin–orbit coupling and by correlation, which are left out, so their figures are only a rough guide.", "Densities of states are of both spins, and are converged to about 5%, except beside narrow peaks and in dips. Those at the Fermi level are averaged over about 0.1 eV, so beside a steep edge they take in its tail.", "The rest of the states lies in shells that aren't named, such as most elements' outer s, or in no orbital, as between the atoms. Most metals' empty p shells aren't projected on, so their neighbours' counts and shares take in part of that weight.", "The d shell of Pa is wide enough to take in part of the neighbours' states, so its weight in the filled states and at the Fermi level can be too high.", "The remaining notes are on the crystal's structure and ground state.", "Few compounds of Pa have been made, so a missing competing phase is likelier than usual.", "r²SCAN+U can choose the wrong magnetic order, or give one to a crystal that really has none."], "caution": "The crystal's structure or ground state is in some doubt; see the notes after the results.", "values": {"filled_shells": {"Zn 3d": {"electrons_per_atom": 9.9, "centre_eV": -5.66, "lower_mark_eV": -6.5, "upper_mark_eV": -3.7}, "Cr 3d": {"electrons_per_atom": 4.1, "centre_eV": -2.7, "lower_mark_eV": -6.0, "upper_mark_eV": -0.3}, "Pa 6d": {"electrons_per_atom": 1.5, "centre_eV": -4.58, "lower_mark_eV": -6.7, "upper_mark_eV": -1.9}, "Pa 5f": {"electrons_per_atom": 1.4, "centre_eV": -3.03, "lower_mark_eV": -5.7, "upper_mark_eV": -0.8}, "O 2p": {"electrons_per_atom": 5.0, "centre_eV": -3.79, "lower_mark_eV": -6.3, "upper_mark_eV": -1.3}}, "states_at_the_fermi_level_per_eV_per_atom": 0.35, "mean_states_per_eV_per_atom_in_ranges_from_the_fermi_level": {"−1.5 to 0 eV": 0.47, "−0.3 to 0 eV": 0.6, "0 to 0.3 eV": 0.17, "0 to 1.5 eV": 0.056}, "shares_at_the_fermi_level_percent": {"Cr 3d": 53, "O 2p": 38, "Pa 5f": 2, "Zn 3d": 2, "Pa 6d": 1, "the rest": 4}, "states_at_the_fermi_level_per_eV_per_atom_of_its_element": {"Zn 3d": 0.043, "Cr 3d": 0.94, "Pa 6d": 0.058, "Pa 5f": 0.15, "O 2p": 0.22}}, "structure": {"cell": {"a": 7.372}, "sites": [["Zn", "6b", 0, 0.5, 0.5], ["Cr", "8c", 0.25, 0.25, 0.25], ["Pa", "2a", 0, 0, 0], ["O", "24g", 0, 0.1764, 0.2909]], "relaxed_in": "r²SCAN+U (U = 1 eV on Cr)", "starting_structure": "a calculated one from the Alexandria database"}, "ground_state": {"method": "r²SCAN+U", "program": "our DFT code", "energy_above_hull_meV_per_atom": 142, "magnetic_order": "antiferromagnetic", "kind_of_order_is_decided_in_this_method": false}, "notes_on_the_results": {"notes": ["Within 1.5 eV of the Fermi level the density of states, per eV and atom and averaged over about 0.1 eV, is highest (1.06) at the upper end of that range. Unaveraged, it is under 0.002, as in a gap or a very light band, from about +0.28 to +1.43 eV.", "The remaining notes are on the crystal's structure and ground state.", "The magnetic order is undecided, since the lowest states are too close to rank with confidence.", "In its magnetic order, a distortion strains the crystal by up to 0.5%, which is averaged out in the structure that is given.", "The electrons with a U may settle in several states, and this is the lowest that a search found in this cell.", "The ground state's Fermi level lies about 0.3 eV below a gap of about 1.2 eV, with 1 hole between them for every 20 atoms.", "The crystal comes out as a metal with its U, which suits insulators: a U favours moments, and an order of charges or orbitals that would open a gap can be missed."]}, "run_times": {"this_property": ["Our DFT code, r²SCAN+U single point with density of states (20 atoms, 7×7×7 k-mesh, 13×13×13 k-mesh for the density of states, spin-polarised): 6.4 min on 16 vCPUs (Intel Xeon)."]}}